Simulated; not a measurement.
{"formula": "Ba2Nb5O9", "space_group": "P4/mmm", "property": "surface energy and work function", "of": {"face": "(1 0 1)", "terminations": ["half a plane of Nb2O2, with half a plane of O at 0.68 Å and BaNbO at 1.31 Å beneath it as cut", "half a plane of O, with half a plane of Nb2O2 at 0.64 Å, 2 O at 1.29 Å and BaNbO at 1.95 Å beneath it as cut"]}, "method": {"name": "r²SCAN on a slab", "program": "dft", "known_error": "In our r²SCAN tests, work functions were 0.2 eV too low on average and up to 0.7 (37 faces of 16 crystals), and five elements' mean surface energies within 21% of measurement; compounds' are untested."}, "notes": ["The surface stress is rough: in our test on one face of a metal, it went from 0.8 to 1.9 N/m with the mesh and the thickness.", "The cut isn't flat, but goes round some atoms.", "The slab's two sides differ, so its energy and stress are their means, and any pair of numbers is in the order of the terminations.", "The slab is bare and stoichiometric. A learned potential (PET-OMat) chose its cut and starting positions, from which r²SCAN relaxed it, with its middle held. A reconstruction may have been missed, and no other thickness was tried."], "structure": {"cell": {"a": 4.179, "c": 12.246}, "sites": [["Ba", "2g", 0, 0, 0.1682], ["Nb", "1c", 0.5, 0.5, 0], ["Nb", "2e", 0, 0.5, 0.5], ["Nb", "2h", 0.5, 0.5, 0.337], ["O", "1b", 0, 0, 0.5], ["O", "2f", 0, 0.5, 0], ["O", "2h", 0.5, 0.5, 0.1607], ["O", "4i", 0, 0.5, 0.3273]], "relaxed_in": "r²SCAN", "starting_structure": "a measured one from the Crystallography Open Database", "slab": {"atoms": 48, "thickness_A": 11.9, "surface_cell": {"a": 4.18, "b": 12.94, "gamma": 90.0}}}, "values": {"mean_surface_energy_J_per_m2": 1.67, "work_function_eV": [2.28, 3.38], "mean_tensile_surface_stress_averaged_over_directions_N_per_m": 1.6, "outer_atoms_move_out_from_slab_middle_A": [{"Nb": -0.11, "O": 0.08}, {"O": 0.08}]}, "ground_state": {"method": "r²SCAN", "program": "dft", "energy_above_hull_meV_per_atom": 0, "magnetic_order": "none"}, "notes_on_the_results": {"notes": ["The cut breaks 14.8 Ba–O (2.86 to 2.96 Å), 11.1 Nb–O (2.09 to 2.16 Å) and 7.4 Nb–Nb (2.89 to 2.96 Å) bonds per nm², for the two new faces together.", "Another cut of this face gives 1.61 J/m², as the mean of its two sides.", "Another cut of this face gives 1.77 J/m²."]}, "run_times": {"this_property": ["The learned potential PET-OMat, first guess at the structure, which DFT may not use (16 atoms): 11 s on 4 vCPUs (AMD EPYC).", "The learned potential PET-OMat, screening and relaxations of candidate slabs, 3 runs (at most 112 atoms): from 32 s (1 face) to 2.4 min (12 faces) on 16 vCPUs (Intel Xeon), summing to 4.0 min.", "r²SCAN relaxation in a fixed cell, 5 runs (cell with vacuum): from 62 s (16 atoms, 81 k-points, 5 steps) to 84 min (96 atoms, 15 k-points, 15 steps) on 16 vCPUs, summing to 2.0 h.", "r²SCAN single point (16 atoms, 169 k-points, cell with vacuum): 88 s on 4 vCPUs (Intel Xeon).", "r²SCAN single point, 8 runs: from 18 s (16 atoms, 1,014 k-points) to 8.0 min (96 atoms, 35 k-points, cell with vacuum) on 16 vCPUs, summing to 16 min.", "Together these used 37 vCPU-hours.", "These runs were for 5 cuts of its faces together."]}}